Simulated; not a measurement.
{"formula": "SmCu3Fe4O12", "space_group": "Im-3", "property": "electric field gradients and quadrupole couplings", "method": {"name": "r²SCAN+U (U = 3 eV on Cu and 2.5 eV on Fe)", "program": "our DFT code", "known_error": "In our tests on 74 crystals, none a known magnet or with a U, 83 quadrupole couplings lay typically 10% from the measured ones, but small ones can be far off, and in four salts with nearly degenerate d orbitals Fe's Mössbauer splittings were mostly 1.6 to 3 times too large."}, "notes": ["The gradients are for atoms at rest. Vzz is the tensor's principal value of largest size. A coupling is the size of eQVzz/h, for the isotope's tabulated quadrupole moment Q (Stone, IAEA, INDC(NDS)-0833, 2021).", "The gradients are those of the magnetic state, whose order, uneven filling of the orbitals or slight distortion can give a site a gradient or an asymmetry that the structure's symmetry forbids. Where it makes a site's atoms differ, the largest is given. An NQR line leaves out the hyperfine field of that order, which would split it.", "Any hyperfine field from the 4f moments of Sm is left out.", "The remaining notes are on the crystal's structure and ground state.", "The measured crystal that matches it was made under high pressure, and may be only metastable at normal pressure.", "Sm is calculated as trivalent, with its 4f electrons held in the core, so their moment and levels are left out. Its PAW file is pslibrary's, regenerated with an added f projector that was set by agreement with VASP.", "Sm's empty 4f level may really lie below the conduction band, and narrow the gap.", "In our tests on oxides, the gap in r²SCAN with a U missed measured ones by 0.5 eV on average, and was about as often too wide as too narrow.", "r²SCAN+U can choose the wrong magnetic order, or give one to a crystal that really has none."], "caution": "Some of these results are doubtful; see the notes after them.", "structure": {"cell": {"a": 7.388}, "sites": [["Sm", "2a", 0, 0, 0], ["Cu", "6b", 0, 0.5, 0.5], ["Fe", "8c", 0.25, 0.25, 0.25], ["O", "24g", 0, 0.1661, 0.3092]], "relaxed_in": "r²SCAN+U (U = 3 eV on Cu and 2.5 eV on Fe)", "starting_structure": "a measured one from the Crystallography Open Database"}, "values": {"sites": {"Sm": {"Vzz_1e21_V_per_m2": 0.0}, "Cu": {"Vzz_1e21_V_per_m2": -13.2, "asymmetry": 0.28, "Vzz_axis": "along ⟨100⟩", "isotope": "63Cu", "quadrupole_coupling_size_MHz": 70.4, "highest_NQR_line_MHz": 35.6}, "Fe": {"Vzz_1e21_V_per_m2": -0.7, "asymmetry": 0.0}, "O": {"Vzz_1e21_V_per_m2": 8.34, "asymmetry": 0.99, "isotope": "17O", "quadrupole_coupling_size_MHz": 5.16, "highest_NQR_line_MHz": 1.37}}}, "ground_state": {"method": "r²SCAN+U", "program": "our DFT code", "energy_above_hull_meV_per_atom": 28, "magnetic_order_without_4f_moments": "antiferromagnetic"}, "notes_on_the_results": {"notes": ["By Löwdin's projections, Cu's d orbitals hold 9.22 electrons, and dxy + dx²−y² − (dxz + dyz)/2 − dz² is −0.68, with z along the axis of Vzz. These counts move charge from anions to cations, so they compare only between sites with like neighbours, and to about 0.03 electron. A positive imbalance makes Vzz more positive, but uneven p orbitals, which aren't counted, often outweigh it.", "Where the asymmetry is near 1, Vzz's sign and axis say little.", "The remaining notes are on the crystal's structure and ground state.", "The electrons with a U may settle in several states, and this is the lowest that a search found in this cell."]}, "run_times": {"this_property": ["Our DFT code, r²SCAN+U single point with electric field gradients (40 atoms, 5×5×5 k-mesh, spin-polarised): 22 s on 16 vCPUs (AMD EPYC).", "Our DFT code, r²SCAN+U single point (40 atoms, 5×5×5 k-mesh, spin-polarised): 42 s on 16 vCPUs (AMD EPYC).", "Together these used 17 vCPU-minutes."]}}